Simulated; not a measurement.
{"formula": "PdPb2", "space_group": "I4/mcm", "property": "sound speeds, the Debye temperature, and rough estimates of the thermal conductivity", "method": {"name": "Christoffel's equation for sound, starting from the crystal as relaxed in r²SCAN+D3", "program": "dft", "run_in": "r²SCAN+D3", "by_quantity": ["Debye temperature, longitudinal speed of sound, transverse speed of sound: r²SCAN+D3, from the elastic constants"], "in_general": "The elastic constants, from strained cells in the ground state's own method, give the speeds and the Debye temperature. Cahill's model gives the conductivity of a glass, and Slack's formula a rough one for the crystal, with no scattering calculated and the anharmonicity guessed from Poisson's ratio. In our test on 51 measured crystals, with r²SCAN's elastic constants, Slack's was typically off by a factor of 2.6, either way. The ground state's own program gives the stresses. Our own scripts fit the elastic constants to them, and apply the published formulas."}, "structure": {"cell": {"a": 6.882, "c": 5.859}, "sites": [["Pd", "4a", 0, 0, 0.25], ["Pb", "8h", 0.1631, 0.6631, 0]], "relaxed_in": "r²SCAN+D3", "starting_structure": "a measured one from the Crystallography Open Database"}, "values": {"longitudinal_sound_speed_of_a_polycrystal_in_km/s": 2.95, "shear_sound_speed_of_a_polycrystal_in_km/s": 1.32, "Debye_mean_of_the_sound_speeds_in_km/s": 1.48, "highest_sound_speed_in_any_direction_in_km/s": 3.12, "lowest_sound_speed_in_any_direction_in_km/s": 1.1, "acoustic_impedance_of_a_polycrystal_in_MRayl": 36.8, "Debye_temperature_from_the_elastic_constants_in_K": 155, "least_lattice_thermal_conductivity_at_300_K_by_Cahill's_model_in_W/(m_K)": 0.37, "lattice_thermal_conductivity_at_300_K_by_Slack's_formula_in_W/(m_K)": null}, "notes_on_the_results": {"notes": ["Sound, from the elastic constants by the DFT code's r²SCAN+D3: in a polycrystal 2.95 km/s lengthwise and 1.32 in shear, from a bulk modulus of 79.8 GPa, a shear modulus of 21.8 GPa and a density of 12.47 g/cm³. Its acoustic impedance is 36.8 MRayl.", "The three waves' speeds in km/s are 3.12, 1.42 and 1.10 along a; 3.03, 1.10 and 1.10 along c. Over all directions they range from 1.10 to 3.12.", "Debye temperature: 155 K, from a mean speed of 1.48 km/s, which is over the single crystal's directions and weights the slowest waves most.", "Cahill's model gives 0.37 W/(m K) at 300 K for the conductivity that its lattice would have as a glass, which is roughly the least that it could have.", "In r²SCAN+D3 it is a metal, whose electrons carry and scatter heat, so Slack's estimate is left out."]}, "run_times": {"this_calculation": ["r²SCAN+D3 relaxation in a fixed cell for the elastic constants, 4 runs (6 atoms, 12×12×12 k-mesh): from 25 s (3 steps) to 96 s (4 steps) on 16 vCPUs, summing to 3.7 min."]}}